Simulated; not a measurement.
{"formula": "Sr2RuTaO6", "space_group": "C2/m", "property": "relaxed structure and formation energy", "method": {"name": "r²SCAN", "program": "dft", "known_error": "On oxides and halides in our tests, it missed measured formation enthalpies by 0.07 eV per atom and volumes by 1% on average. Its competing phases and elements may have used one too. Put on one zero, their energies agreed within 0.13 meV per atom in nine of ten, but about one magnetic run in fifty ended in another state."}, "notes": ["A learned potential took the relaxation's first steps, and DFT finished it. No distortion of lower symmetry was looked for, except any that an order of spins or orbitals brings, so the crystal may be unstable against one.", "The values with spin–orbit coupling rest on a further run, with no atom moved and the spins started along c. All the others leave it out.", "The hull is built from a list of measured and predicted phases of these elements, in the same method. Most of those were relaxed by a learned potential and then loosely by DFT, which in a few left the potential's cell as it was.", "In our tests the cohesive energies of 22 transition metals missed by 0.4 eV per atom on average, and a compound carries its elements' errors in proportion.", "The states at the Fermi level are averaged over about 0.1 eV.", "A label such as O1 counts that element's sites, in the structure's order.", "The formation energy is relative to fcc Sr (ferromagnetic in r²SCAN, unlike the real metal; the moments lower that metal by about 8 meV per Sr atom), hcp Ru, bcc Ta and O₂ molecules.", "Our list of phases has no other structure of this formula, so none was compared.", "Without a U, r²SCAN can turn an insulating oxide or halide with moments into a metal.", "The magnetic orders were compared without spin–orbit coupling, which is strong on Ru, and can change which is lowest.", "r²SCAN can give a metal moments that are too large, or that the real one lacks, and can choose the wrong order."], "structure": {"cell": {"a": 9.75, "b": 5.601, "c": 5.684, "beta": 125.83}, "sites": [["Sr", "4i", 0.252, 0, 0.7495], ["Ru", "2a", 0, 0, 0], ["Ta", "2d", 0, 0.5, 0.5], ["O", "4i", 0.2524, 0, 0.203], ["O", "8j", 0.0255, 0.2526, 0.2803]], "relaxed_in": "r²SCAN", "before_relaxation": {"source": "a calculated one, made by putting other elements into a structure from the Materials Project or the Crystallography Open Database and relaxing it with the learned potential PET-OMat", "space_group": "C2/m", "cell": {"a": 9.799, "b": 5.652, "c": 5.687, "beta": 125.3}, "sites": [["Sr", "4i", 0.2506, 0, 0.7485], ["Ru", "2a", 0, 0, 0], ["Ta", "2d", 0, 0.5, 0.5], ["O", "4i", 0.2524, 0, 0.2075], ["O", "8j", 0.0234, 0.2516, 0.276]]}}, "values": {"formation_energy_eV_per_atom": -2.751, "energy_above_hull_meV_per_atom": 15, "cohesive_energy_eV_per_atom": 6.24, "band_gap_eV": 0.0, "states_at_fermi_level_per_eV_per_atom": 0.27, "unenhanced_sommerfeld_coefficient_mJ_per_K2_per_mol_of_atoms": 0.64, "density_g_per_cm3": 7.3, "volume_Å3_per_atom": 12.58, "magnetic_order": "ferromagnetic", "kind_of_order_is_decided_in_this_method": true, "net_moment_μB_per_formula_unit": 1.0, "formation_energy_with_spin_orbit_eV_per_atom": -2.752, "band_gap_with_spin_orbit_eV": 0.0, "states_at_fermi_level_with_spin_orbit_per_eV_per_atom": 0.29, "dimensions_of_bonding": 3, "is_polar": false, "nearest_neighbours_Å": {"Ta–O": 1.98, "Ru–O": 2.02, "Sr–O": 2.58}, "neighbours": {"Sr": "12 O at 2.58 to 3.11 Å [SrO₁₂ cuboctahedron]", "Ru": "6 O (2 at 2.02 and 4 at 2.03 Å) [RuO₆ octahedron]", "Ta": "6 O at 1.98 Å [TaO₆ octahedron]", "O1": "1 Ta at 1.98 Å, 1 Ru at 2.02 Å (Ta–O–Ru 164°) and 4 Sr (1 at 2.58, 2 at 2.82 and 1 at 3.11 Å)", "O2": "1 Ta at 1.98 Å, 1 Ru at 2.03 Å (Ta–O–Ru 168°) and 4 Sr (2 at 2.66, 1 at 2.95 and 1 at 2.97 Å)"}, "shortest_distances_of_other_pairs_Å": {"Sr–Ru": 3.42, "Sr–Ta": 3.44, "Sr–Sr": 3.92, "Ru–Ta": 3.95}, "lowest_mixture_of_other_formulas": [{"formula": "Sr5Ta4O15", "space_group": "P-3c1", "share_of_atoms": 0.6, "formation_energy_eV_per_atom": -3.329, "structure_is_from": "the Materials Project"}, {"formula": "SrRuO3", "space_group": "Pnma", "share_of_atoms": 0.375, "formation_energy_eV_per_atom": -2.052, "structure_is_from": "the Materials Project"}, {"formula": "Ru", "share_of_atoms": 0.025}], "energy_above_that_mixture_meV_per_atom": 15}, "notes_on_the_results": {"notes": ["Through its 12 O, Sr shares faces with 6 Sr, 4 Ru and 4 Ta, and corners with 12 Sr. Through its 6 O, Ru shares faces with 8 Sr, and corners with 6 Ta. Through its 6 O, Ta shares faces with 8 Sr, and corners with 6 Ru.", "Its electrons could fill whole bands, but these overlap the next by at least 1.24 eV."]}, "run_times": {"relaxation_and_ground_state": ["r²SCAN single point, 4 runs (10 atoms): from 10 s (4×4×4 k-mesh, spin-polarised) to 28 s (6×6×6 k-mesh, spin-polarised, light settings) on 4 vCPUs (AMD EPYC), summing to 77 s.", "r²SCAN single point, 13 runs (spin-polarised): from 9 s (10 atoms, 240 k-points, light settings) to 1.9 min (40 atoms, 200 k-points) on 16 vCPUs (AMD EPYC), summing to 6.4 min.", "r²SCAN relaxation, 2 runs (spin-polarised): 27 s (10 atoms, 300 k-points, 6 steps) and 95 s (20 atoms, 400 k-points, 4 steps) on 16 vCPUs (AMD EPYC).", "r²SCAN single point with band energies, 2 runs (10 atoms, 800 k-points, spin-polarised): 25 s (bands at 12 k-points) and 42 s (bands at 476 k-points) on 16 vCPUs (AMD EPYC).", "r²SCAN single point with density of states (10 atoms, 5×5×5 k-mesh, 10×10×10 k-mesh for the density of states, spin-polarised): 13 s on 16 vCPUs (AMD EPYC).", "r²SCAN+SOC single point with density of states (10 atoms, 5×5×5 k-mesh, 10×10×10 k-mesh for the density of states): 85 s on 16 vCPUs (AMD EPYC).", "Together these used 3.1 vCPU-hours."]}}